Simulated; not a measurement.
{"formula": "Gd6IrO12", "space_group": "R-3", "property": "vacancy", "of": {"defect": "Ir vacancy", "charge": 0}, "method": {"name": "r²SCAN supercell, relaxed in a fixed cell", "program": "dft", "known_error": "In 25 pure metals the vacancy's energy was 0.3 eV from the measured one on average and up to 1.1 eV off, and five vacancies other than O's in compounds with a gap were 0.2 to 1.1 eV too low; no alloy or metallic compound was checked, and of magnetic compounds only two oxides, whose O vacancies were 0.3 and 0.9 eV too high."}, "notes": ["It is in an antiferromagnetic supercell of 76 atoms that repeats every 9.9 Å.", "In the compound the chemical potential of Ir is at most its element's, and wherever it is lower, the vacancy costs less by as much.", "Only the neutral defect was calculated, though in a crystal with a gap a charged one may cost less.", "The values leave out spin–orbit coupling.", "The remaining notes are on the crystal's structure and ground state.", "With spin–orbit coupling a gap in r²SCAN is usually too narrow, so it needn't be nearer the real one than the gap without.", "The magnetic orders were compared without spin–orbit coupling, which is strong on Ir, and can change which is lowest.", "r²SCAN can choose the wrong magnetic order, or give one to a crystal that really has none."], "caution": "The crystal's structure or ground state is in some doubt; see the notes after the results.", "values": {"formation_energy_with_its_atom_put_in_its_element_eV": 8.82, "the_same_with_no_atom_moved_eV": 12.24, "element_as": "fcc Ir (space group Fm-3m)", "change_of_net_moment_muB": 1.0}, "structure": {"cell": {"a": 9.893, "c": 9.455}, "sites": [["Gd", "18f", 0.0447, 0.2558, 0.6452], ["Ir", "3a", 0, 0, 0], ["O", "18f", 0.0345, 0.2247, 0.4019], ["O", "18f", 0.0418, 0.1839, 0.8904]], "relaxed_in": "r²SCAN", "starting_structure": "a guess, made by putting other elements into another crystal's structure, and relaxing or resizing it with learned potentials"}, "ground_state": {"method": "r²SCAN", "program": "dft", "energy_above_hull_meV_per_atom": 0, "magnetic_order": "antiferromagnetic"}, "notes_on_the_results": {"notes": ["Relaxing moves the nearest atoms: 6 O by between 0.51 Å inwards and 0.50 Å outwards. That counts only the distance from the site, and the whole move is up to 1.10 Å. The distances that shorten by 0.4 Å or more, to under 3.6 Å, are 2 O–O from 2.65 to 1.33 Å, 2 Gd–O from 4.15 to 3.27 Å, 1 O–O from 3.90 to 2.89 Å and 2 O–O from 3.76 to 3.29 Å.", "The crystal's gap in r²SCAN is 1.02 eV, and the vacancy leaves no level deep in it, and no free electrons or holes. Its filled levels lie up to about 0.2 eV above the valence band.", "A learned potential (PET-OMat) gave DFT its first guess. It also pushed the atoms around this vacancy to look for other minima, and the lowest that it reached in that way led DFT to a higher form. Six further starting structures for DFT had a new bond or two between the vacancy's anions, or one anion moved into the empty site. One of the first kind gave the lowest form. Also relaxed: the same site from a starting structure with an anion in the empty site, 0.19 eV higher (its largest move is O's 2.07 Å and its shortest new contact is O–O at 1.38 Å); the same site from a starting structure with bonded anions, 0.23 eV higher (its largest move is O's 1.19 Å and its shortest new contact is O–O at 1.34 Å); the same site from a pushed guess, 0.61 eV higher (its largest move is O's 1.36 Å and its shortest new contact is O–O at 1.28 Å); the same site from a starting structure with bonded anions, 0.71 eV higher; the same site from a starting structure with bonded anions, 1.43 eV higher; the same site from the undistorted crystal, 1.76 eV higher.", "The remaining notes are on the crystal's structure and ground state.", "The ground state's band edges weren't searched for again with spin–orbit coupling, so its gap with that may be too wide.", "Without a U, the gap in r²SCAN of a compound with moments on an open d shell can be several times too narrow."]}, "run_times": {"this_property": ["The learned potential PET-OMat, relaxations of a supercell with a vacancy (75 atoms, 1 defect position): 55 s on 16 vCPUs (AMD EPYC).", "r²SCAN relaxation in a fixed cell, 9 runs (2×2×2 k-mesh, spin-polarised): from 71 s (76 atoms, 5 steps) to 6.2 min (75 atoms, 20 steps) on 16 vCPUs (AMD EPYC), summing to 30 min.", "r²SCAN single point, 6 runs (spin-polarised): from 10 s (38 atoms, 16 k-points) to 84 s (75 atoms, 2×2×2 k-mesh) on 16 vCPUs (AMD EPYC), summing to 4.7 min.", "Together these used 9.5 vCPU-hours.", "Its runs, timed or not, include those on the perfect crystal, but not any shared ones behind its element's energy."]}}